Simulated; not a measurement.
{"formula": "Sm(HCO2)3", "space_group": "R3m", "property": "piezoelectric response", "method": {"name": "r²SCAN, from the Berry phases and stresses of strained cells, the Born charges and the vibrations at Γ, at 0 K", "program": "our DFT code", "known_error": "In our tests of r²SCAN on three crystals like wurtzite, d₃₃ was 2 to 20% from the measured one, and a soft crystal's coefficients, or those whose electrons' and atoms' parts largely cancel, can be much further off; none of those tests used our PAW files with 4f in the core."}, "notes": ["The H nuclei's zero-point motion is left out, and can change the response greatly where a hydrogen bond is short or a group of atoms turns easily.", "The coefficients are the independent ones of one domain, in Voigt's notation, with x along a and y in the plane of a and b. e is for a held strain, and d for a free crystal. Both change sign in the inverted crystal.", "The remaining notes are on the crystal's structure and ground state.", "Sm is calculated as trivalent, with its 4f electrons held in the core, so their moment and levels are left out. Its PAW file is pslibrary's, regenerated with an added f projector that was set by agreement with VASP.", "Sm's empty 4f level may really lie below the conduction band, and narrow the gap.", "The gap in r²SCAN is usually too narrow, unless a real 4f level lies inside it."], "values": {"largest_longitudinal_e_C_per_m2": 0.37, "largest_longitudinal_d_pC_per_N": 5.1, "largest_shear_d_pC_per_N": 9.9, "size_of_hydrostatic_d_pC_per_N": 2.2, "largest_longitudinal_g_mV_m_per_N": 79.2, "largest_thickness_coupling_k2_percent": 1.8, "largest_shear_thickness_coupling_k2_percent": 3.7, "largest_clamped_film_e31f_C_per_m2": 0.38, "largest_harvesting_figure_GPa": 2.1, "e_C_per_m2": {"e15": -0.16, "e22": 0.2, "e31": -0.08, "e33": -0.37}, "d_pC_per_N": {"d15": -6.4, "d22": 3.8, "d31": 0.4, "d33": -3.0}, "elastic_constants_GPa": {"C11": 144, "C12": 75.6, "C13": 55.3, "C33": 136, "C44": 35.2, "C14": -9.1}}, "structure": {"cell": {"a": 10.493, "c": 4.029}, "sites": [["Sm", "3a", 0, 0, 0], ["H", "9b", 0.1614, 0.8386, 0.469], ["C", "9b", 0.18, 0.82, 0.2101], ["O", "9b", 0.1329, 0.8671, 0.9834], ["O", "9b", 0.2489, 0.7511, 0.162]], "relaxed_in": "r²SCAN", "starting_structure": "a measured one from the Crystallography Open Database"}, "ground_state": {"method": "r²SCAN", "program": "our DFT code", "energy_above_hull_meV_per_atom": 125, "magnetic_order_without_4f_moments": "none"}, "notes_on_the_results": {"notes": ["The longitudinal e is largest in size along c, at −0.37 C/m². Of that, +0.09 comes from the electrons with the atoms held, and −0.46 from the atoms' shifts.", "A plate's most nearly longitudinal thickness vibration has a coupling k² of up to 1.8%, with the plate's normal along c. Along it, the static permittivity with the cell held is 5.9, and the stiffness against stretching is 136 GPa. A shear thickness vibration's k² is up to 3.7%, with the normal along a. Its motion is along (x, y, z) = (0.00, 0.72, 0.69), with an e of 0.25 C/m² in size and a stiffness at zero field of 25.6 GPa. The static permittivity along that normal is 7.4.", "In a film that its substrate holds in the plane, the transverse coefficient e₃₁,f, which is the charge on its faces for a stretch in the plane, is up to 0.37 C/m² in size, with the film's normal along (x, y, z) = (0.00, −1.00, 0.08). With that normal, e₃₁,f is +0.37 C/m² for a stretch along (x, y, z) = (1.00, 0.00, 0.00), against +0.11 for one across that. Of the +0.37, −0.41 comes from the electrons with the atoms held, and +0.78 from the atoms' shifts, to which the vibration at 233 cm⁻¹ (52% O, 24% Sm and 16% C, by kinetic energy) gives +0.54. The harvesting figure e₃₁,f²/ε is up to 2.1 GPa, with the normal along (x, y, z) = (0.00, −1.00, 0.10), where the film's relative permittivity is 7.5.", "In size, the largest longitudinal d is 5.1 pC/N, along (x, y, z) = (0.00, −0.90, 0.43). The largest voltage coefficient g of a plate with electrodes on its faces, which is d over the free crystal's permittivity, both along its normal, is 79.2 mV m/N, along (x, y, z) = (0.00, −0.87, 0.50). The largest shear coefficient of any cut is 9.9 pC/N in size, with the field along a, and the shear in a plane that contains the field. The hydrostatic coefficient, which is the polarisation that an equal pressure on all sides gives, is 2.2 pC/N in size. For a field along the polar axis, in whichever sense gives the larger result, the least of the three principal strain coefficients is −0.4 pC/N. That is no further from zero than its error of 0.8 pC/N, so its sign isn't settled."]}, "run_times": {"this_property": ["Our DFT code, r²SCAN DFPT Γ-point phonons, permittivity and Born charges with their ground state (13 atoms, 112 k-points): 3.4 min on 16 vCPUs (Intel Xeon).", "Our DFT code, r²SCAN single point with Berry-phase polarisation, 5 runs (13 atoms, 6×6×6 k-mesh): 14 to 33 s each on 4 vCPUs (Intel Xeon), summing to 2.2 min.", "Together these used 63 vCPU-minutes."]}}